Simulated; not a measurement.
{"formula": "Sc2Mg2Ag3", "space_group": "R-3m", "property": "electric field gradients and quadrupole couplings", "method": {"name": "r²SCAN", "program": "dft", "known_error": "In our tests on 74 crystals, 83 quadrupole couplings of various elements lay typically 10% from the measured ones, and within 25% four times in five, though small ones can be far off."}, "notes": ["The gradients are for atoms at rest. Vzz is the tensor's principal value of largest size. A coupling is the size of eQVzz/h, for the isotope's tabulated quadrupole moment Q (Stone, IAEA, INDC(NDS)-0833, 2021). A site's number counts its element's sites in the structure's order."], "caution": "Some of these results are doubtful; see the notes after them.", "values": {"sites": {"Sc": {"Vzz_1e21_V_per_m2": 3.09, "asymmetry": 0.0, "Vzz_axis": "along c (towards a neighbouring Ag)", "isotope": "45Sc", "quadrupole_coupling_size_MHz": 16.4, "highest_NQR_line_MHz": 3.52}, "Mg": {"Vzz_1e21_V_per_m2": -0.96, "asymmetry": 0.0, "isotope": "25Mg", "quadrupole_coupling_size_MHz": 4.6, "highest_NQR_line_MHz": 1.38}, "Ag1": {"Vzz_1e21_V_per_m2": 0.89, "asymmetry": 0.0}, "Ag2": {"Vzz_1e21_V_per_m2": 2.21, "asymmetry": 0.0}}}, "structure": {"cell": {"a": 4.826, "c": 21.363}, "sites": [["Sc", "6c", 0, 0, 0.3893], ["Mg", "6c", 0, 0, 0.1316], ["Ag", "3a", 0, 0, 0], ["Ag", "6c", 0, 0, 0.2573]], "relaxed_in": "r²SCAN", "starting_structure": "a calculated one from the Alexandria database"}, "ground_state": {"method": "r²SCAN", "program": "dft", "energy_above_hull_meV_per_atom": 68, "magnetic_order": "none"}, "notes_on_the_results": {"notes": ["At Mg, Ag1 and Ag2, a coarser mesh of k-points may change the gradient by up to a quarter, or by 0.04 × 10²¹ V/m² where it is small."]}, "run_times": {"this_property": ["r²SCAN single point with electric field gradients (7 atoms, 2,916 k-points): 11 s on 16 vCPUs (AMD EPYC).", "r²SCAN single point with electric field gradients (7 atoms, 1,323 k-points): 11 s on 4 vCPUs (AMD EPYC).", "Together these used 3.7 vCPU-minutes."]}}